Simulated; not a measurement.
{"step": "Ge–H + H in a bond of the channel → bare Ge + H₂, in a cell of charge +1", "site": "a dangling bond on Ge, backed by three Ge", "place": "0.6 Å into the Ge from interface 2, the lower (001) face of Ge under Al₂O₃", "stack": "Al₂O₃ on Ge(001)", "series": ["H that takes the H off one passivated site (at H116, a dangling bond on Ge, backed by three Ge) in a stack of Al₂O₃ on Ge(001), by that H", "the step X–H + H in a bond of the channel → bare X + H₂, in a cell of charge +1 (X is the site's own atom), at the dangling bonds in a stack of Al₂O₃ on Ge(001)"], "model": "The clean cell has 242 atoms and is 11.4 × 11.4 Å in the plane. It repeats 17 Å of Ge and 13 Å of amorphous Al₂O₃, with no vacuum. The cell is a periodic stack of 17 Å of Ge(001), at its own r²SCAN lattice in the plane, and 13 Å of amorphous Al₂O₃, of about 3.1 g/cm³. The channel's two faces have 25 Ge–O and 4 Ge–H bonds, and 2 Ge–Ge between their own atoms. The film has just enough oxygen to close every shell. The learned potentials NEP89 and PET-MAD melted the film and cooled it over about 140 ps, with restraints that kept the faces' chosen bonds, the layers and a small dipole, and kept it from crystallising. It was chosen from several such quenches for a clean gap and a weak field in the channel, in r²SCAN. r²SCAN made and undid 12 defects in it, to let it settle, and relaxed its atoms and its period. A real interface has many local structures, and this is only one model. ", "method": "Plane-wave PAW DFT in our DFT code, with waves that fade out about a cutoff of 510 eV and end at 561, the one k-point (¼, ¼, ¼) and 0.01 eV of Gaussian smearing. A model of springs sketched routes for this step, with its possible partners and the sides from which they meet. PET-MAD and another learned potential followed those, and proposed 3 routes. The meta-GGA r²SCAN took a single point at each one's top, and relaxed the ends of each, with all atoms free in a fixed lattice. It ran a climbing-image nudged elastic band of five inner images on 2 of them, and the one with about the lowest top is given, with a preference for the named bonds and for low ends. The screened hybrid HSE06 then relaxed that route's ends and band again. The values in the double range-separated hybrid HISS are single points on HSE06's structures. A charge's periodic images are removed by this study's own solution of Komsa and Pasquarello's model for layered dielectrics. A band edge is the bulk's in the same functional, lined up by the potential in its layer. Every functional's start, top and end were solved with a search for lower electronic states. This is one step at one site of one model, and another mechanism can be lower. The energies have no vibrations, tunnelling or temperature.", "known_errors": "Against 10 measured activation energies of H₂'s reaction with dangling bonds and of the H's loss, with zero-point terms, HSE06 was 0.35 eV off on average (16% of their size). That missed our marks, but beat predicting no change between like cases. The others' mean misses were: HISS 0.36 eV (17%), r²SCAN 0.39 eV (18%). At the Si and Ge of a channel, its barriers counted from H₂ in the gas were on average 0.33 eV too low (21%), and its energies to free an H atom 0.48 eV too high (18%). Some of the measured barriers count from H₂ dissolved in the oxide, which could move that first error by 0.1 eV (6%) either way. Those are all in Si, SiGe, SiC or SiO₂, and no other material's, passivant's or step's energy was checked. This stack's HSE06 barrier for holes from Ge into amorphous Al₂O₃, as a mean over its interfaces, is 0.90 eV (28%) under one laboratory's measurement. In 162 cases drawn at random, a wider search from another seed found a top over 0.1 eV lower in r²SCAN for 11, by up to 1.05 eV (65% of its barrier). In 124 cases, VASP's r²SCAN barrier on the same structures differed by 0.01 eV on average (0.9%). A site alone was relaxed once from the clean stack's structure, with no search for lower forms. ", "notes": ["In HSE06 and r²SCAN the program warned that an end may lie above its minimum, which would make the barrier from it too low.", "In HSE06 the path from the start has to climb at least 3.53 eV out of a well past the top, which is more than its barrier. So no rate is given that way.", "In HSE06 the path passes a well of at least 3.53 eV, so it is more than one step, and only one of its tops was climbed.", "In HSE06 the path dips at least 0.14 eV under its start on that side of the top, so the barrier from that dip is higher.", "In HSE06 the path dips at least 3.53 eV under its end on that side of the top, so the barrier from that dip is higher.", "In r²SCAN the path from the start has to climb at least 2.29 eV out of a well past the top, which is more than its barrier. So no rate is given that way.", "In r²SCAN the path passes a well of at least 2.29 eV, so it is more than one step, and only one of its tops was climbed.", "In r²SCAN the path dips at least 0.33 eV under its start on that side of the top, so the barrier from that dip is higher.", "In r²SCAN the path dips at least 2.29 eV under its end on that side of the top, so the barrier from that dip is higher.", "In r²SCAN another route's start, with the reactants placed otherwise, lies 0.25 eV under this one's, so the barrier from there is that much higher.", "In HSE06, HISS and r²SCAN the end has two holes in the stack's own bands, or on atoms further from the site. Its energy then may depend on this thin cell, so no barrier or reaction energy uses it."], "conventions": "The reaction energy is the end's less the start's. Each is this route's own local minimum, with the reactants or the products side by side, and their lowest form can lie well under it. Atoms keep their numbers in the clean stack, but for added ones and the site's own H, which follow those, and z runs across the layers. Each near atom is given in one periodic image, so a bond may cross the cell's edge. An IAO charge is an atom's charge in our DFT code's intrinsic atomic orbitals. This thin cell's gap is wider than the bulk's, so it can hold a carrier on atoms that it would leave in a thick layer.", "bonds_in_HSE06": {"broken": ["Ge6–H243", "Ge7–H244", "Ge16–H244"], "formed": ["Ge7–Ge16", "H243–H244"]}, "barrier_eV": {"HSE06": 0.74, "HISS": 0.9, "r²SCAN": 0.72}, "eV over the neutral dangling bond alone, H₂ in the gas and a hole at the valence edge of Ge": {"start": {"HSE06": 0.5, "HISS": 0.21, "r²SCAN": 0.69}, "top": {"HSE06": 1.23, "HISS": 1.11, "r²SCAN": 1.4}}, "agreement_of_the_functionals": {"spread_of_the_barrier": "0.18 eV, or 24% of HSE06's barrier"}, "paths": {"HSE06": {"distance_along_it_angstrom": [0.0, 1.97, 2.99, 5.4, 7.92, 10.73, 13.35], "uncorrected_energy_eV": [0.0, -0.14, 0.73, -2.24, -3.39, -1.1, 0.14], "lengths_angstrom": {"Ge6–H243": [1.52, 1.52, 1.64, 3.43, 3.24, 2.79, 2.9], "Ge7–Ge16": [3.27, 2.45, 2.47, 2.46, 2.47, 2.5, 2.49], "Ge7–H244": [1.65, 2.91, 3.1, 4.09, 3.86, 3.21, 3.45], "Ge16–H244": [1.71, 1.57, 1.99, 3.19, 3.1, 3.26, 3.58], "H243–H244": [3.22, 1.96, 1.15, 1.95, 1.73, 0.75, 0.75]}}, "r²SCAN": {"distance_along_it_angstrom": [0.0, 2.09, 3.25, 5.79, 7.64, 10.02, 12.57], "uncorrected_energy_eV": [0.0, -0.33, 0.71, -2.02, -2.59, -0.99, -0.29], "lengths_angstrom": {"Ge6–H243": [1.52, 1.52, 1.64, 3.46, 3.05, 2.71, 2.99], "Ge7–Ge16": [3.28, 2.44, 2.47, 2.46, 2.46, 2.5, 2.49], "Ge7–H244": [1.65, 2.96, 3.1, 4.1, 3.7, 2.98, 3.55], "Ge16–H244": [1.7, 1.55, 2.0, 3.21, 3.07, 3.31, 3.67], "H243–H244": [3.26, 1.99, 1.14, 1.99, 1.62, 0.74, 0.74]}}}, "hydrogen's_vibrations_in_r²SCAN": {"moving_atoms_with_all_others_held": ["H243", "H244"], "harmonic_modes_per_cm": {"start": [520, 533, 626, 638, 1738, 2115], "top": ["1192i", 405, 649, 757, 1502, 1733], "end": [198, 269, 401, 470, 558, 4348]}, "zero_point_energy_to_add_eV": {"barrier": {"H": -0.07, "D": -0.049}, "reverse_barrier": {"H": -0.074, "D": -0.053}, "reaction_energy": {"H": 0.005, "D": 0.003}}}, "electrons_in_HSE06": {"gap of Ge, eV": 0.67, "start": {"iao_charges": {"H243": 0.04, "H244": -0.12, "Ge6": 0.11, "Ge7": 1.05, "Ge16": 0.15}, "localised orbitals over the valence edge of Ge": [{"eV": 0.57, "spin": "both", "filling": 0.0, "largest_shares": {"Ge16": 0.15, "H244": 0.09, "Ge7": 0.09, "Ge15": 0.07}}]}, "top": {"iao_charges": {"H243": 0.08, "H244": 0.15, "Ge6": 0.19, "Ge7": 0.85, "Ge16": -0.08}}, "end": {"iao_charges": {"H243": 0.03, "H244": -0.02, "Ge6": 0.09, "Ge7": 0.84, "Ge16": -0.07}}}, "ends_in_HSE06": {"start": [{"atom": "H243", "bonds_angstrom": {"Ge6": 1.519}}, {"atom": "H244", "bonds_angstrom": {"Ge7": 1.652, "Ge16": 1.708}, "bond_angles_degrees": [153.3]}, {"atom": "Ge6", "bonds_angstrom": {"H243": 1.519, "Ge9": 2.422, "Ge16": 2.423, "Ge3": 2.468}, "bond_angles_degrees": [101.1, 101.9, 103.5, 107.4, 119.2, 121.0]}, {"atom": "Ge7", "bonds_angstrom": {"H244": 1.652, "O109": 1.776, "O117": 1.787, "Ge15": 2.391}, "bond_angles_degrees": [89.9, 98.0, 103.7, 111.8, 117.6, 130.3]}, {"atom": "Ge16", "bonds_angstrom": {"H244": 1.708, "Ge6": 2.423, "Ge24": 2.427, "Ge21": 2.432}, "bond_angles_degrees": [94.7, 97.7, 105.1, 110.0, 118.4, 127.0]}], "end": [{"atom": "H243", "bonds_angstrom": {"H244": 0.746}}, {"atom": "H244", "bonds_angstrom": {"H243": 0.746}}, {"atom": "Ge6", "bonds_angstrom": {"Ge9": 2.53, "Ge16": 2.536, "Ge3": 2.564}, "bond_angles_degrees": [87.7, 91.9, 94.5]}, {"atom": "Ge7", "bonds_angstrom": {"O117": 1.831, "O109": 1.831, "Ge15": 2.428, "Ge16": 2.492}, "bond_angles_degrees": [85.9, 99.9, 109.3, 112.3, 117.7, 122.9]}, {"atom": "Ge16", "bonds_angstrom": {"Ge21": 2.445, "Ge24": 2.457, "Ge7": 2.492, "Ge6": 2.536}, "bond_angles_degrees": [101.1, 104.2, 107.0, 107.2, 112.0, 122.9]}]}, "near_atoms_in_HSE06_angstrom": {"start": {"H244": [-1.26, 1.42, 0.95], "H243": [0.66, -0.4, -0.88], "Ge6": [1.41, -0.15, 0.42], "Ge16": [-0.2, 0.64, 2.04], "O115": [-0.64, -2.86, -0.73], "Ge7": [-2.05, 2.73, 0.34], "O117": [-2.31, 2.12, -1.31], "O219": [0.2, -1.39, -3.1], "Ge9": [2.44, -1.98, 1.63], "O137": [2.87, -0.34, -2.27], "Ge21": [-1.95, -0.66, 3.12], "Ge3": [3.18, 1.56, 0.47], "O109": [-0.73, 3.77, -0.25], "Al176": [-0.11, -3.17, -2.4], "Ge24": [0.99, 2.29, 3.36], "Al197": [2.01, -1.6, -3.19], "Al148": [-1.28, 3.23, -2.32], "O112": [-3.97, -0.22, -1.24], "O113": [3.64, 1.91, -1.17], "Al239": [-3.91, 1.39, -1.91], "O224": [1.69, -3.27, -2.67], "Ge8": [0.62, 4.73, 0.54], "Al143": [-0.31, -1.04, -4.76], "O135": [-1.73, -3.3, -3.25], "Ge30": [-0.44, -2.06, 4.51], "Ge2": [-4.86, -0.75, 0.14], "O124": [-2.09, -0.73, -4.49], "Al196": [-2.94, -2.21, -3.84], "Ge15": [-3.52, 3.92, 1.81], "O181": [-5.02, 2.35, -1.07], "Ge4": [-4.29, 5.61, 0.13]}, "top, those over 0.1 Å from the start": {"H244": [0.0, 0.0, 0.0], "Ge6": [1.63, -0.12, 0.44], "Ge16": [-0.45, 0.85, 1.74], "Ge7": [-1.81, 2.48, 0.47], "O117": [-2.23, 2.03, -1.25], "Ge9": [2.43, -2.07, 1.66], "Ge21": [-1.94, -0.6, 3.04], "Ge3": [3.28, 1.76, 0.49], "Ge24": [0.94, 2.22, 3.27], "Ge15": [-3.43, 3.81, 1.66]}, "end, those over 0.1 Å from the start": {"H244": [-1.89, -0.52, -1.28], "H243": [-1.24, -0.57, -1.64], "Ge6": [1.19, -0.26, -0.08], "Ge16": [-0.34, 0.77, 1.67], "Ge7": [-1.78, 2.43, 0.49], "O117": [-2.27, 2.06, -1.23], "Ge9": [2.32, -1.83, 1.55], "Ge21": [-1.9, -0.54, 3.0], "Ge3": [3.05, 1.43, 0.43], "Ge24": [0.89, 2.23, 3.22], "Al148": [-1.27, 3.22, -2.21], "O112": [-4.13, -0.2, -1.27], "Ge15": [-3.42, 3.8, 1.65]}}, "other_routes_in_r²SCAN": ["Its top lies 0.40 eV under the given one's, and in it Ge6–H243 doesn't change as named and H243–H244 doesn't change as named."], "run_times": ["r²SCAN relaxation in our DFT code (242 atoms): 102 s on 16 vCPUs (AMD EPYC).", "r²SCAN single point with a search for lower states in our DFT code, 2 runs (241 to 242 atoms): 150 to 424 s each on 16 vCPUs (AMD EPYC, Intel Xeon 6975P-C).", "sketches of the reaction's routes from a model of springs: 5 s on 2 vCPUs (AMD EPYC).", "searches for saddles and their ends with a learned potential, and not DFT (243 atoms): 94 s on one shared H100.", "r²SCAN single point in our DFT code, 3 runs (243 atoms): 107 to 122 s each on 16 vCPUs (AMD EPYC 9755, Intel Xeon).", "r²SCAN relaxation of a reaction's end in our DFT code, 8 runs (241 to 243 atoms): 177 to 558 s each on 16 vCPUs (AMD EPYC, AMD EPYC 9755, Intel Xeon).", "search of the reaction's routes with the learned potential PET-MAD (243 atoms): 439 s on 16 vCPUs (Intel Xeon).", "r²SCAN elastic band in our DFT code, 2 runs (243 atoms): 897 to 5,246 s each on 32 vCPUs (Intel Xeon).", "r²SCAN relaxation of a reaction's end in our DFT code (243 atoms): 12 s on one H100.", "r²SCAN single point with a search for lower states in our DFT code, 3 runs (243 atoms): 13 to 21 s each on one H100.", "HSE06 relaxation in our DFT code (242 atoms): 231 s on 32 vCPUs (AMD EPYC).", "HSE06 single point with a search for lower states in our DFT code, 5 runs (241 to 243 atoms): 47 to 56 s each on one H100.", "HSE06 relaxation of a reaction's end in our DFT code, 3 runs (241 to 243 atoms): 17 to 34 s each on one H100.", "HSE06 elastic band in our DFT code (243 atoms): 304 s on one H100.", "HISS single point with a search for lower states in our DFT code, 4 runs (241 to 243 atoms): 62 to 77 s each on one H100.", "HISS single point with a search for lower states in our DFT code (242 atoms): 83 s on one H200.", "r²SCAN displacements of hydrogen in our DFT code, 3 runs (243 atoms): 759 to 1,044 s each on 16 vCPUs (AMD EPYC 9755, Intel Xeon)."]}